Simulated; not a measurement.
{"formula": "Sr2Ni3IrAs4", "space_group": "P-4m2", "property": "magnetic ground state among collinear orders", "method": {"name": "r²SCAN", "program": "dft", "known_error": "On metals of V to Ni other than oxides and halides in our tests, it told rightly whether a magnet has a net moment or is an antiferromagnet in 82 of 96, made strong magnets' net moments 14% too large on average, and gave moments to 13 of 22 that have no magnetic order. Its competing phases and elements may have used any of our builds. Put on one zero, their energies agreed within 0.13 meV per atom in nine of ten, but about one magnetic run in fifty ended in another state."}, "notes": ["The moments are spins alone, and a site's is that within a sphere whose radius is about 0.4 of its atom's shortest bond.", "A label such as Ni1 counts that element's sites, in the structure's order.", "The values with spin–orbit coupling rest on a further run, with no atom moved and the spins started along c. All the others leave it out.", "Plain r²SCAN's moments in the antiferromagnetic metals that we tested were about right where the measured ones are large, but 1 to 2 μB too high where those are about 2 μB or less. Plain r²SCAN also gives moments, small or large, to many metals that have no magnetic order."], "caution": "Some of these results are doubtful; see the notes after them.", "values": {"magnetic_order": "antiferromagnetic", "kind_of_order_is_decided_in_this_method": false, "net_moment_μB_per_formula_unit": 0.0, "site_moments_μB": {"Ni1": [0.63, -0.63], "Ni2": [0.04, -0.04], "Ir": [0.31, -0.31]}, "with_spin_orbit": {"sizes_of_spin_moments_μB": {"Ni": {"from": 0.04, "to": 0.56}, "Ir": 0.23}}, "without_it_on_the_same_k_points": {"sizes_of_spin_moments_μB": {"Ni": {"from": 0.05, "to": 0.61}, "Ir": 0.28}}, "list_of_orders": [{"order": "the ground state's order (spins opposed in none of the Ni1–Ni1 pairs at 4.22 Å, none at 5.97 Å and all at 9.84 Å)", "energy_meV_per_magnetic_atom": -3.9}, {"order": "parallel spins", "energy_meV_per_magnetic_atom": 0}, {"order": "spins opposed in all of the Ni1–Ni1 pairs at 4.22 Å, none at 5.97 Å and all at 9.84 Å (no moment on Ir)", "energy_meV_per_magnetic_atom": 16.3}, {"order": "spins opposed in all of the Ni1–Ni1 pairs at 4.22 Å, none at 5.97 Å and none at 9.84 Å (no moment on Ir)", "energy_meV_per_magnetic_atom": 25}]}, "structure": {"cell": {"a": 4.22, "c": 9.845}, "sites": [["Sr", "2g", 0, 0.5, 0.2562], ["Ni", "1a", 0, 0, 0], ["Ni", "2g", 0, 0.5, 0.6144], ["Ir", "1b", 0.5, 0.5, 0], ["As", "1c", 0.5, 0.5, 0.5], ["As", "1d", 0, 0, 0.5], ["As", "2g", 0, 0.5, 0.8626]], "relaxed_in": "r²SCAN", "starting_structure": "a calculated one from the Alexandria database"}, "ground_state": {"method": "r²SCAN", "program": "dft", "energy_above_hull_meV_per_atom": 54}, "notes_on_the_results": {"notes": ["By their coarse meshes of k-points, the list's energies can be several meV off.", "The magnetic order is undecided, since the lowest states are too close to rank with confidence. One of them has a net moment of 1.1 μB per formula unit, and the values are for another. Spins are parallel out to 9.44 Å, and opposed in all of the Ni1–Ni1 pairs at 9.84 Å and in all at 10.71 Å. The spins form alternating (001) layers, 9.8 Å apart.", "This is the lowest state found from 11 collinear starts. The list's distances and energies, per magnetic atom, are from rougher runs with fewer k-points, on the structure relaxed from parallel spins. With the full k-points, and relaxed only where that promised a gain, this state lies 0.9 meV per magnetic atom below parallel spins. Relaxing this order promised next to no gain, so its structure is the one to which the parallel start relaxed. The list leaves out further states, from +36 up. The atoms that count as magnetic here are 1/3 of the Ni."]}}